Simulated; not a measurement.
{"formula": "Ba2Cu2AlF12", "space_group": "P-1", "property": "dielectric response", "method": {"name": "PBEsol+U (U = 7 eV on Cu) perturbation theory, at 0 K, in its magnetic order", "program": "dft", "known_error": "In our tests of PBEsol on magnetic insulators, nearly all with a U, the electronic permittivity was typically 17% above the measured one (17 crystals, whose mean errors ran from 5 to 40%), and the static one typically 15% off, mostly too high, and at worst by about 43% (19, many measured at room temperature)."}, "notes": ["The remaining notes are on the crystal's structure and ground state.", "r²SCAN can choose the wrong magnetic order, or give one to a crystal that really has none."], "caution": "Some of these results are doubtful; see the notes after them.", "structure": {"cell": {"a": 5.196, "b": 6.824, "c": 7.37, "alpha": 64.43, "beta": 70.61, "gamma": 73.6}, "sites": [["Ba", "2i", 0.2027, 0.2957, 0.2628], ["Cu", "2i", 0.4482, 0.7264, 0.3274], ["Al", "1a", 0, 0, 0], ["F", "2i", 0.0454, 0.7296, 0.0056], ["F", "2i", 0.1007, 0.8937, 0.2454], ["F", "2i", 0.2544, 0.4689, 0.5372], ["F", "2i", 0.323, 0.8526, 0.528], ["F", "2i", 0.3597, 1.0179, 0.8553], ["F", "2i", 0.4569, 0.4111, 0.8596]], "relaxed_in": "r²SCAN", "starting_structure": "a guess, made by putting other elements into another crystal's structure, and relaxing or resizing it with learned potentials"}, "values": {"static_permittivity": null, "electronic_permittivity": null, "ionic_permittivity": null, "refractive_index": null, "principal_refractive_indices": null, "birefringence": null, "reflectance_below_the_gap": null, "electronic_polarisability_Å3_per_formula_unit": null, "static_permittivity_tensor": null, "electronic_permittivity_tensor": null, "born_charges_e": null, "infrared_active_frequencies_cm-1": null, "permittivity_that_each_adds": null, "other_optical_frequencies_cm-1": null, "highest_polar_longitudinal_frequency_cm-1": null}, "ground_state": {"method": "r²SCAN", "program": "dft", "energy_above_hull_meV_per_atom": 0, "magnetic_order": "antiferromagnetic", "kind_of_order_is_decided_in_this_method": false}, "notes_on_the_results": {"notes": ["In r²SCAN the gap is under 0.3 eV, so the crystal was relaxed again in PBEsol+U, with a U of 7 eV on Cu. These results are for that crystal, and the structure that is given is the one from which it began. The new cell is 0.3% smaller, and its gap on the k-mesh is 0.16 eV.", "The numbers that follow are only as calculated, and are too unsure to count as results. In PBEsol+U the least direct gap is only 0.20 eV, under our limit of 0.3 eV, below which the response to a field may not be converged.", "Electronic permittivity ε∞, with the ions held: principal values of 2.99, 7.17 and 12.51, with a mean of 7.56. Well below the gap and above the vibrations, the mean gives a refractive index of 2.749, and the birefringence is 1.809. The least direct gap is only 0.20 eV in PBEsol+U, whose gaps are usually too narrow, so the electronic permittivity and the figures that grow with it may be too large. In our tests r²SCAN's ε∞ was 7% above measurement in GaAs, but 29% in Cu₂O, whose band edge has d states.", "Born charges in e, as means over directions, with their range over an element's sites: Ba +3.02, Cu +0.71, Al +4.21, F −2.09 to +1.91.", "The static permittivity is too unsure to count as a result. A vibration at Γ is imaginary, at 574i cm⁻¹, so in PBEsol+U the crystal would distort, unless zero-point motion or heat holds it. The ions' response holds only at a minimum. Moving the atoms along the vibration at 574i cm⁻¹ would lower the space group to P1. From the electrons and the real vibrations alone, the static permittivity would be principal values of 8.14, 16.2 and 21.0, with a mean of 15.1. That leaves out a polar vibration that came out imaginary or at zero, so a real crystal's value may be far higher for a field along that vibration's dipole.", "Optical vibrations at Γ, without the longitudinal shift, run from 574i to 620 cm⁻¹, and number 48. The lowest optical vibration's kinetic energy is 90% F, and the highest one's 59% Al and 41% F. With the field that a long polar wave brings, the highest frequency in any direction is 641 cm⁻¹.", "By site, the lowest vibration's kinetic energy is 62% F3, 13% F5 and 10% F2.", "The remaining notes are on the crystal's structure and ground state.", "The magnetic order is undecided, since the lowest states are too close to rank with confidence.", "Without a U, the gap in r²SCAN of a compound with moments on an open d shell can be several times too narrow."]}, "run_times": {"this_property": ["PBEsol+U single point, 4 runs (34 atoms, spin-polarised): from 13 s (24 k-points) to 2.5 min (96 k-points) on 16 vCPUs (Intel Xeon), summing to 3.8 min.", "PBEsol+U search for the lowest filling of the orbitals (34 atoms, 6 k-points, spin-polarised, light settings): 3.2 min on 4 vCPUs (Intel Xeon).", "PBEsol+U relaxation (34 atoms, 48 k-points, spin-polarised, 6 steps): 66 s on 16 vCPUs (Intel Xeon).", "PBEsol+U single point with band energies, 2 runs (34 atoms, 100 k-points, spin-polarised): 82 s (bands at 24 k-points) and 3.4 min (bands at 173 k-points) on 16 vCPUs (Intel Xeon).", "PBEsol+U DFPT Γ-point phonons, permittivity and Born charges with their ground state (34 atoms, 100 k-points, further k-points of its own for the field's response, spin-polarised): 14 min on 16 vCPUs (AMD EPYC).", "Together these used 6.5 vCPU-hours."]}}